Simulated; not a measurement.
{"formula": "KGdTe2", "space_group": "R-3m", "property": "refractive index and optical absorption", "method": {"name": "r²SCAN+rVV10 by independent particles, moved to HSE06's gap, without excitons, local fields, phonons or spin–orbit coupling", "program": "dft", "known_error": "We have no test on magnets, and in our tests on 54 other crystals with direct gaps over 1.2 eV, it missed the refractive index measured below the gap by 3% on average."}, "notes": ["In a magnet one shift for all transitions is crude, and those within an ion's own shell, which colour many such crystals, are missing. If p, d or f levels of Te form a band edge, spin–orbit coupling mixes them, which can brighten a weak or forbidden transition, though not one that parity forbids, and can shrink the spread between polarisations. r²SCAN+rVV10 misplaces the f levels of Gd, so the transitions from or to them are unreliable.", "The onsets share the error of HSE06's gap. In our tests on 150 semiconductors to which it gave 1 to 4 eV, HSE06 missed the measured gap by 0.3 eV on average, and was up to about 1 eV too narrow in ionic ones.", "The remaining notes are on the crystal's structure and ground state.", "The gap in r²SCAN+rVV10 is typically 20 to 30% too narrow, by our tests.", "With spin–orbit coupling a gap in r²SCAN+rVV10 is usually too narrow, so it needn't be nearer the real one than the gap without.", "r²SCAN+rVV10 can choose the wrong magnetic order, or give one to a crystal that really has none."], "caution": "Some of these results are doubtful; see the notes after them.", "structure": {"cell": {"a": 4.501, "c": 24.287}, "sites": [["K", "3a", 0, 0, 0], ["Gd", "3b", 0, 0, 0.5], ["Te", "6c", 0, 0, 0.2378]], "relaxed_in": "r²SCAN+rVV10", "starting_structure": "a measured one from the Crystallography Open Database"}, "values": {"refractive_index_at_long_wavelengths": 2.51, "electronic_permittivity": 6.32, "refractive_index_at_589_nm": 2.87, "refractive_index_at_589_nm_by_polarisation": {"across c": 2.99, "along c": 2.62}, "birefringence_at_long_wavelengths": 0.186, "birefringence_at_589_nm": 0.395, "abbe_number": null, "onset_of_direct_absorption_at_1_per_μm_eV": 2.33, "onset_above_band_gap_eV": 0.38, "onset_of_direct_absorption_at_10_per_μm_eV": 2.78, "direct_absorption_at_589_nm_per_μm": 0.39, "efficiency_of_an_ideal_solar_cell_0.5_μm_thick_by_direct_absorption_percent": 15.7}, "ground_state": {"method": "r²SCAN+rVV10", "program": "dft", "energy_above_hull_meV_per_atom": 0, "magnetic_order": "antiferromagnetic"}, "notes_on_the_results": {"notes": ["Every transition is moved up by 0.33 eV, which makes the least direct gap 1.94 eV, as in HSE06. That is also its band gap.", "The transition across r²SCAN+rVV10's least direct gap is weak: its Kane energy 2|p|²/m is 0.24 eV, as a mean over polarisations (0.36 across c and 0.01 along c). That is summed over the 2 transitions within about 0.03 eV of the lowest. The first transition at that point whose mean Kane energy is 1 eV or more lies 0.84 eV higher.", "Direct absorption that is under 1 per μm, but can still matter in a thick piece, begins at the least direct gap of 1.94 eV.", "Some polarisation reaches 1 per μm at 2.09 eV, and at 2.62 eV all of them do, a spread of 0.52 eV. By axis, it is first reached at 2.26 eV across c and 2.59 eV along c.", "Up to 9 eV, the mean ε₂, smoothed, has peaks of 9.8 at 3.2 eV, 8.6 at 5.3 eV and 8.1 at 6.4 eV.", "Light of 589 nm lies above the direct gap, so the index there is the real part of a complex one, which we haven't tested and which can change fast with the wavelength. The mean index rises by 0.4728 from 656 to 486 nm, for an Abbe number of 4.0, which doesn't count, since the crystal absorbs at or near those wavelengths.", "Sunlight (AM1.5G) offers 16.0 mA/cm² above the band gap of 1.94 eV, of which a film 500 nm thick on a mirror, with no reflection at its front, absorbs 10.5. With only the radiative loss of a perfect absorber with that gap, a film's efficiency would be 15.7%.", "The order of its spins splits polarisations that the given structure makes alike, so the spread of the onsets is unsure, and the birefringence may owe something to that order.", "Spin–orbit coupling, which is left out, narrows the band gap by an estimated 0.27 eV, and may move the onsets by as much. The absorption at 589 nm could then be much stronger."]}, "run_times": {"this_property": ["HSE06 single point with band energies (8 atoms, 45 k-points, bands at 7 k-points, spin-polarised): 42 s on 16 vCPUs (AMD EPYC).", "PBEsol+U single point (8 atoms, 12 k-points, spin-polarised): 7 s on 4 vCPUs (AMD EPYC).", "HSE06 single point (8 atoms, 45 k-points, spin-polarised): 2.0 min on 16 vCPUs (Intel Xeon).", "r²SCAN+rVV10 single point with independent-particle optics, 2 runs (8 atoms, 128 k-points, spin-polarised): 24 s (1 k-point for the optics, 41 empty bands) and 6.0 min (73 empty bands) on 16 vCPUs (AMD EPYC).", "Together these used 2.4 vCPU-hours."]}}